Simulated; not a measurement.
{"property": "hyperfine couplings of a paramagnetic defect, as ESR and ENDOR would see them", "host": "α-quartz SiO₂", "formula": "SiO2", "defect": "B on a site of Si next to F on a site of O", "symbol": "B_Si–F_O", "charge": -1, "spin_S": "1/2", "method": "Every coupling is calculated by DFT, and not measured, in the plane-wave PAW program VASP 6.6.1 (a patched build), with the tensors as in Szász, Hornos, Marsman and Gali (Phys. Rev. B 88, 075202). Each is under its method's name: the screened hybrid HSE06; DD-PBE0, an unscreened hybrid with a share of 1/ε∞ = 0.417 of exact exchange (with ε∞ from r²SCAN in our DFT code); the meta-GGA r²SCAN; or the GGA PBEsol. With less exact exchange a trapped carrier tends to spread further. The cell has 144 sites, on r²SCAN's lattice from our DFT code, with the Γ point alone, a cutoff of 400 eV and the PAW files B, F, O and Si_GW. The starting structure and the spin came from an earlier search over sites, shapes and spins, in r²SCAN and HSE06 in our DFT code. HSE06 relaxed it at that spin, aiming at forces under 0.05 eV/Å. Each method was then made self-consistent at that one structure and spin, from HSE06's orbitals. The contact term includes VASP's perturbative term for the core's polarisation at B, F and O, which VASP finds with a GGA's potential in every method. It leaves out the frozen core's polarisation at Si. The calculation is scalar-relativistic, with no spin–orbit coupling, and so has no g shift and no orbital term. It has no vibrations either. Nuclear spins, moments and abundances are from EasySpin's table, after Stone (IAEA INDC(NDS)-0658 and 0650).", "lab_check": "For nuclei other than transition-metal guests' own, the method passed its check against 73 measured couplings of 45 centres: HSE06's median error in a coupling's size was 7%, with 65 within 30%. DD-PBE0's was 7%, r²SCAN's 10% and PBEsol's 19%. HSE06's median error in 16 measured quadrupole couplings' sizes was 8%, and 58 of 71 centres had the point group of their source's model. Signs weren't checked, and many of the measured values were read from abstracts or from others' tables. Another 8 measured centres have no finished calculation.", "known_error": "In tests in HSE06 on a few centres, the largest coupling of the atom with the most spin changed by up to 7% in a cell twice as large (5 centres, in SiC, AlN, Si₃N₄ and HfO₂), by up to 3% with a higher cutoff and finer grids (9 centres), and by under 1% when relaxed further (10). In the first two of those tests, weaker couplings changed by up to 11% and 6%. All of those were at the Γ point. For five more centres in smaller cells of InGaZnO₄, In₂O₃ and ZnO, three of them at a mean-value point, the higher cutoff and finer grids changed none by over 4%. In narrower gaps the spin reaches further, and the errors are larger: for Se⁺ in Si, in PBEsol, 512 sites on a mesh changed the nearest Si's coupling by about 20%, and a weaker one by over a factor of two. Each PAW file was tested on a few small radicals or free ions, against all-electron X2C in PySCF in the same functional, with the coupling's operator by our own code. Each isotope below has VASP's error in a for the worst test with s-like spin, and for the worst with pure p or d spin, whose a comes from polarisation alone, where there was such a test. Those errors are percentages of the all-electron HSE06 value, and a positive one lies on the side away from zero. With p or d spin, much of r²SCAN's and PBEsol's difference from HSE06 in a is this error in the core's treatment, so b and the atoms' spins compare the functionals more fairly. The field gradients weren't tested in that way. Quadrupole couplings of B, Zn, Ga, Ge and In may be somewhat off. Searching 61 defects again, with three times the random moves, found a lower state at 7 of their 183 stable charges (4%).", "definitions": "Couplings are for H = S·A·I, with the state's whole spin S, and include the sign of the isotope's magnetic moment. The isotropic part a is the contact term. The axial part b is half of the dipolar principal value of largest size, so an axial tensor has a + 2b along its axis and a − b across it. At g = 2, 28.0 MHz splits a line by 1 mT. Vzz is the electric field gradient's principal value of largest size, and η is |Vxx − Vyy|/|Vzz|. In the methods other than HSE06, b and Vzz are from the principal values whose axes lie nearest to HSE06's. An atom's spin is the net spin, in electrons, of all the space that is nearer to it than to any other atom, so a vacancy's is shared among its neighbours. The parts by angular momentum are those within its PAW sphere, which misses much of a diffuse orbital and can take in some of a neighbour's. Places are in Å from the defect's middle. They and the axes are in the Cartesian frame of the primitive cell below. A small v is a vacancy.", "notes": ["In the search this charge was never the lowest, at any Fermi level in the gap, so it would be seen only out of equilibrium, as after light or irradiation."], "structure_in_HSE06": {"in_words": "One F lies 0.77 Å from a 2-fold site of O, with 1 B at 1.48 Å, 1 Si at 2.10 Å and 4 O at 2.32 to 2.65 Å. One B lies 0.38 Å from a 4-fold site of Si, with 3 O at 1.43 to 1.44 Å and 1 F at 1.48 Å. Those two atoms are 1.48 Å apart.", "atoms_as_element_x_y_z_spin": ["F 0.20 0.40 0.59 0.11", "B -0.20 -0.40 -0.59 0.01", "O 1.01 -0.66 -1.30 0.00", "O -0.78 -1.60 -0.04 0.00", "O -1.13 0.37 -1.37 0.00", "Si 0.59 2.30 1.42 0.63"]}, "spin_on_all_atoms_by_element": {"HSE06": {"B": 0.01, "F": 0.11, "O": 0.24, "Si": 0.65}, "DD-PBE0": {"B": 0.01, "F": 0.11, "O": 0.23, "Si": 0.66}, "r²SCAN": {"B": 0.01, "F": 0.11, "O": 0.24, "Si": 0.65}, "PBEsol": {"B": 0.01, "F": 0.11, "O": 0.26, "Si": 0.62}}, "isotopes": {"¹⁹F": {"I": "1/2", "γ/2π_MHz/T": 40.078, "natural_abundance_percent": 100.0, "tests_on_radicals": {"with s-like spin": {"all_electron_a_in_HSE06_MHz": 999, "VASP's_error_percent": {"HSE06": -1, "r²SCAN": 7, "PBEsol": 0}}, "with pure p spin": {"all_electron_a_in_HSE06_MHz": 153, "VASP's_error_percent": {"HSE06": 32, "r²SCAN": 205, "PBEsol": 59}}, "VASP's_error_in_b_in_HSE06_percent": 1}}, "¹¹B": {"I": "3/2", "γ/2π_MHz/T": 13.663, "Q_barn": 0.04059, "natural_abundance_percent": 80.1, "tests_on_radicals": {"with s-like spin": {"all_electron_a_in_HSE06_MHz": 375, "VASP's_error_percent": {"HSE06": 1, "r²SCAN": 2, "PBEsol": 4}}, "with pure p spin": {"all_electron_a_in_HSE06_MHz": -22.0, "VASP's_error_percent": {"HSE06": 99, "r²SCAN": -81, "PBEsol": 5}}, "VASP's_error_in_b_in_HSE06_percent": 2}}, "²⁹Si": {"I": "1/2", "γ/2π_MHz/T": -8.465, "natural_abundance_percent": 4.6832, "tests_on_radicals": {"with s-like spin": {"all_electron_a_in_HSE06_MHz": -416, "VASP's_error_percent": {"HSE06": 1, "r²SCAN": -5, "PBEsol": 2}}, "with pure p spin": {"all_electron_a_in_HSE06_MHz": -145, "VASP's_error_percent": {"HSE06": 3, "r²SCAN": -15, "PBEsol": 8}}, "VASP's_error_in_b_in_HSE06_percent": -1}}, "¹⁷O": {"I": "5/2", "γ/2π_MHz/T": -5.774, "Q_barn": -0.0256, "natural_abundance_percent": 0.038, "tests_on_radicals": {"with s-like spin": {"all_electron_a_in_HSE06_MHz": -275, "VASP's_error_percent": {"HSE06": 3, "r²SCAN": 15, "PBEsol": 6}}, "with pure p spin": {"all_electron_a_in_HSE06_MHz": -58.8, "VASP's_error_percent": {"HSE06": 5, "r²SCAN": 69, "PBEsol": 19}}, "VASP's_error_in_b_in_HSE06_percent": 2}}}, "about_the_shells": "No symmetry was imposed on the runs. The approximate point group has those of the crystal's operations that keep the nearby atoms within 0.07 Å (0.2 Å in a flexible network, if its bonds match), and the main spins and their couplings within 15%, in HSE06 or on a mesh if one was run. Spins and tensors are averaged over it, since the supercell and its k-point often have less symmetry than the defect. Where they split like nuclei by more than that, the group found is too low. A shell is the nuclei of one element that lie about as far from the defect's middle and whose principal values match within about 5% of the largest, by symmetry or by chance. Its values are their mean, and its place, neighbours and axis are those of one of them. Only the defect's own atoms, those with the most spin and the most strongly coupled are given, and none that lies nearly as close to the defect's image in the next cell. The values are for one frozen structure, whose spin can be gathered on fewer atoms than ESR finds. A real centre that hops or tunnels between like distortions shows their average, and one on another of the host's sites may differ.", "approximate_point_group": "C1", "shells": [{"nucleus": "¹⁹F", "count": 1, "role": "the defect's own", "place_Å": "0.20 0.40 0.59", "from_the_nearest_atom_with_the_most_spin_Å": 2.1, "neighbours": "1 B at 1.48 Å", "spin_on_each_atom": {"HSE06": 0.107, "DD-PBE0": 0.106, "r²SCAN": 0.106, "PBEsol": 0.109}, "spin_in_its_sphere_in_HSE06": {"s": 0.01, "p": 0.049}, "isotropic_a_MHz": {"HSE06": 1029, "DD-PBE0": 1048, "r²SCAN": 1070, "PBEsol": 1001}, "core's_part_of_a_in_HSE06_MHz": -63.6, "axial_b_MHz": {"HSE06": 120, "DD-PBE0": 119, "r²SCAN": 123, "PBEsol": 121}, "principal_values_in_HSE06_MHz": [1269, 909, 908], "axis_of_b_in_HSE06": "-0.25 0.93 0.28"}, {"nucleus": "¹¹B", "count": 1, "role": "the defect's own", "place_Å": "-0.20 -0.40 -0.59", "from_the_nearest_atom_with_the_most_spin_Å": 3.45, "neighbours": "3 O at 1.43 to 1.44 Å and 1 F at 1.48 Å", "spin_on_each_atom": {"HSE06": 0.006, "DD-PBE0": 0.005, "r²SCAN": 0.006, "PBEsol": 0.006}, "spin_in_its_sphere_in_HSE06": {"s": 0.001, "p": 0.004}, "isotropic_a_MHz": {"HSE06": 4.9, "DD-PBE0": 4.33, "r²SCAN": 5.53, "PBEsol": 5.72}, "core's_part_of_a_in_HSE06_MHz": -0.68, "axial_b_MHz": {"HSE06": 1.48, "DD-PBE0": 1.43, "r²SCAN": 1.5, "PBEsol": 1.5}, "principal_values_in_HSE06_MHz": [7.86, 3.67, 3.17], "axis_of_b_in_HSE06": "0.26 0.57 0.78", "quadrupole_coupling_eQVzz/h_MHz": {"HSE06": 1.26, "DD-PBE0": 1.29, "r²SCAN": 1.29, "PBEsol": 1.19}, "η_in_HSE06": 0.31}, {"nucleus": "²⁹Si", "count": 1, "role": "the one with the most spin in HSE06", "place_Å": "0.59 2.30 1.42", "neighbours": "3 O at 1.65 Å", "spin_on_each_atom": {"HSE06": 0.632, "DD-PBE0": 0.644, "r²SCAN": 0.629, "PBEsol": 0.599}, "spin_in_its_sphere_in_HSE06": {"s": 0.164, "p": 0.158, "d": 0.013}, "isotropic_a_MHz": {"HSE06": -1550, "DD-PBE0": -1577, "r²SCAN": -1533, "PBEsol": -1483}, "axial_b_MHz": {"HSE06": -55.5, "DD-PBE0": -57.6, "r²SCAN": -54.7, "PBEsol": -50.5}, "principal_values_in_HSE06_MHz": [-1661, -1496, -1493], "axis_of_b_in_HSE06": "0.89 0.40 0.22"}, {"nucleus": "¹⁷O", "count": 1, "place_Å": "0.20 3.75 2.10", "from_the_nearest_atom_with_the_most_spin_Å": 1.65, "neighbours": "2 Si at 1.59 to 1.65 Å", "spin_on_each_atom": {"HSE06": 0.09, "DD-PBE0": 0.088, "r²SCAN": 0.09, "PBEsol": 0.091}, "spin_in_its_sphere_in_HSE06": {"s": 0.014, "p": 0.052}, "isotropic_a_MHz": {"HSE06": -125, "DD-PBE0": -126, "r²SCAN": -131, "PBEsol": -126}, "core's_part_of_a_in_HSE06_MHz": 7.26, "axial_b_MHz": {"HSE06": -11.9, "DD-PBE0": -12.0, "r²SCAN": -12.3, "PBEsol": -11.6}, "principal_values_in_HSE06_MHz": [-149, -114, -113], "axis_of_b_in_HSE06": "0.47 0.82 0.32", "quadrupole_coupling_eQVzz/h_MHz": {"HSE06": -5.17, "DD-PBE0": -5.26, "r²SCAN": -4.92, "PBEsol": -4.91}, "η_in_HSE06": 0.16}, {"nucleus": "¹⁷O", "count": 1, "place_Å": "1.60 2.76 0.19", "from_the_nearest_atom_with_the_most_spin_Å": 1.65, "neighbours": "2 Si at 1.60 to 1.65 Å", "spin_on_each_atom": {"HSE06": 0.038, "DD-PBE0": 0.037, "r²SCAN": 0.037, "PBEsol": 0.04}, "spin_in_its_sphere_in_HSE06": {"s": 0.007, "p": 0.023}, "isotropic_a_MHz": {"HSE06": -61.0, "DD-PBE0": -59.4, "r²SCAN": -62.1, "PBEsol": -65.3}, "core's_part_of_a_in_HSE06_MHz": 3.07, "axial_b_MHz": {"HSE06": -5.47, "DD-PBE0": -5.47, "r²SCAN": -5.38, "PBEsol": -5.32}, "principal_values_in_HSE06_MHz": [-72.0, -55.7, -55.5], "axis_of_b_in_HSE06": "0.94 0.23 -0.26", "quadrupole_coupling_eQVzz/h_MHz": {"HSE06": -5.54, "DD-PBE0": -5.64, "r²SCAN": -5.33, "PBEsol": -5.28}, "η_in_HSE06": 0.15}, {"nucleus": "¹⁷O", "count": 1, "place_Å": "1.57 1.57 2.52", "from_the_nearest_atom_with_the_most_spin_Å": 1.65, "neighbours": "2 Si at 1.60 to 1.65 Å", "spin_on_each_atom": {"HSE06": 0.04, "DD-PBE0": 0.039, "r²SCAN": 0.038, "PBEsol": 0.042}, "spin_in_its_sphere_in_HSE06": {"s": 0.006, "p": 0.026}, "isotropic_a_MHz": {"HSE06": -51.3, "DD-PBE0": -49.9, "r²SCAN": -52.5, "PBEsol": -55.2}, "core's_part_of_a_in_HSE06_MHz": 3.81, "axial_b_MHz": {"HSE06": -6.18, "DD-PBE0": -6.15, "r²SCAN": -6.03, "PBEsol": -6.07}, "principal_values_in_HSE06_MHz": [-63.6, -45.4, -44.7], "axis_of_b_in_HSE06": "0.90 0.03 0.44", "quadrupole_coupling_eQVzz/h_MHz": {"HSE06": -5.63, "DD-PBE0": -5.73, "r²SCAN": -5.37, "PBEsol": -5.35}, "η_in_HSE06": 0.16}, {"nucleus": "¹⁷O", "count": 1, "place_Å": "1.16 5.00 4.18", "from_the_nearest_atom_with_the_most_spin_Å": 3.91, "neighbours": "2 Si at 1.61 Å", "spin_on_each_atom": {"HSE06": 0.004, "DD-PBE0": 0.003, "r²SCAN": 0.004, "PBEsol": 0.005}, "spin_in_its_sphere_in_HSE06": {"s": 0.001, "p": 0.002}, "isotropic_a_MHz": {"HSE06": -4.71, "DD-PBE0": -4.0, "r²SCAN": -5.65, "PBEsol": -6.64}, "core's_part_of_a_in_HSE06_MHz": 0.35, "axial_b_MHz": {"HSE06": -0.66, "DD-PBE0": -0.61, "r²SCAN": -0.72, "PBEsol": -0.74}, "principal_values_in_HSE06_MHz": [-6.02, -4.06, -4.03], "axis_of_b_in_HSE06": "0.18 0.48 0.86", "quadrupole_coupling_eQVzz/h_MHz": {"HSE06": -5.34, "DD-PBE0": -5.43, "r²SCAN": -5.1, "PBEsol": -5.07}, "η_in_HSE06": 0.31}, {"nucleus": "¹⁷O", "count": 1, "place_Å": "-1.29 0.43 3.88", "from_the_nearest_atom_with_the_most_spin_Å": 3.62, "neighbours": "2 Si at 1.61 Å", "spin_on_each_atom": {"HSE06": 0.011, "DD-PBE0": 0.011, "r²SCAN": 0.012, "PBEsol": 0.012}, "spin_in_its_sphere_in_HSE06": {"s": 0.001, "p": 0.002}, "isotropic_a_MHz": {"HSE06": -4.61, "DD-PBE0": -4.19, "r²SCAN": -5.72, "PBEsol": -5.94}, "core's_part_of_a_in_HSE06_MHz": 0.26, "axial_b_MHz": {"HSE06": -0.65, "DD-PBE0": -0.64, "r²SCAN": -0.73, "PBEsol": -0.6}, "principal_values_in_HSE06_MHz": [-5.91, -3.98, -3.95], "axis_of_b_in_HSE06": "-0.40 -0.50 0.77", "quadrupole_coupling_eQVzz/h_MHz": {"HSE06": -5.45, "DD-PBE0": -5.54, "r²SCAN": -5.2, "PBEsol": -5.18}, "η_in_HSE06": 0.2}], "agreement_between_methods": {"about": "Each is against HSE06. The overlap is 1 − Σ|s − s′|/Σ(|s| + |s′|) over all atoms, and is 1 where their spins are the same. The counts and the mean are over the shells above that have a principal value of 5 MHz or more in HSE06, and the mean is of the changes' sizes, in the principal value whose axis lies nearest to that of HSE06's largest.", "DD-PBE0": {"overlap_of_the_atoms'_spins": 0.99, "shells_with_the_same_sign_of_a": "8 of 8", "same_strongest_shell": true, "mean_change_in_the_largest_principal_value_percent": 5}, "r²SCAN": {"overlap_of_the_atoms'_spins": 0.99, "shells_with_the_same_sign_of_a": "8 of 8", "same_strongest_shell": true, "mean_change_in_the_largest_principal_value_percent": 7}, "PBEsol": {"overlap_of_the_atoms'_spins": 0.97, "shells_with_the_same_sign_of_a": "8 of 8", "same_strongest_shell": true, "mean_change_in_the_largest_principal_value_percent": 11}}, "host_crystal": {"space_group": "P3_221", "primitive_cell_Å": ["4.9192 0.0000 0.0000", "-2.4596 4.2602 0.0000", "0.0000 0.0000 5.4160"], "supercell_matrix": [[-2, 1, 0], [-2, -3, 0], [2, 1, 2]], "nearest_image_Å": 13}, "run_times": ["a rough start in PBEsol or PBEsol+U, an HSE06 relaxation, and the couplings in HSE06 and then in the three other methods, in VASP (144 atoms): 5,604 s on 16 vCPUs (AMD EPYC)."]}